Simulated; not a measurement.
{"formula": "Mg3NiAg2", "space_group": "P4/mmm", "property": "magnetic ground state among collinear orders", "method": {"name": "r²SCAN", "program": "dft", "known_error": "On metals of V to Ni other than oxides and halides in our tests, it told rightly whether a magnet has a net moment or is an antiferromagnet in 82 of 96, made strong magnets' net moments 14% too large on average, and gave moments to 13 of 22 that have no magnetic order. Its competing phases and elements may have used any of our builds. Put on one zero, their energies agreed within 0.13 meV per atom in nine of ten, but about one magnetic run in fifty ended in another state."}, "notes": ["The moments are spins alone, and a site's is that within a sphere whose radius is about 0.4 of its atom's shortest bond.", "Plain r²SCAN's moments in the antiferromagnetic metals that we tested were about right where the measured ones are large, but 1 to 2 μB too high where those are about 2 μB or less. Plain r²SCAN also gives moments, small or large, to many metals that have no magnetic order."], "caution": "Some of these results are doubtful; see the notes after them.", "values": {"magnetic_order": "antiferromagnetic", "kind_of_order_is_decided_in_this_method": false, "net_moment_μB_per_formula_unit": 0.0, "site_moments_μB": {"Ni": [0.34, -0.34]}, "list_of_orders": [{"order": "no moments", "energy_meV_per_magnetic_atom": -2.7}, {"order": "the ground state's order (spins opposed in all of the Ni–Ni pairs at 10.19 Å)", "energy_meV_per_magnetic_atom": -2.4}, {"order": "parallel spins", "energy_meV_per_magnetic_atom": 0}]}, "structure": {"cell": {"a": 3.139, "c": 10.109}, "sites": [["Mg", "1a", 0, 0, 0], ["Mg", "2g", 0, 0, 0.3557], ["Ni", "1d", 0.5, 0.5, 0.5], ["Ag", "2h", 0.5, 0.5, 0.1804]], "relaxed_in": "r²SCAN", "starting_structure": "a calculated one from the Alexandria database"}, "ground_state": {"method": "r²SCAN", "program": "dft", "energy_above_hull_meV_per_atom": 34}, "notes_on_the_results": {"notes": ["By their coarse meshes of k-points, the list's energies can be several meV off.", "The magnetic order is undecided, since the lowest states are too close to rank with confidence. The values are for one of them. Spins are parallel out to 9.93 Å, and opposed in all of the Ni–Ni pairs at 10.11 Å and in all at 10.58 Å. The spins form alternating (001) layers, 10.1 Å apart. DFT often gives a metal weak moments that the real one lacks, so this one's may not be real.", "This is the lowest state found from seven collinear starts. The list's distances and energies, per Ni, are from rougher runs with fewer k-points, on the structure relaxed from parallel spins. With the two compared states relaxed and with the full k-points, this state lies 0.5 meV per Ni below parallel spins."]}}